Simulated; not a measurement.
{"formula": "Ge3Si13", "space_group": "P1", "property": "large polarons", "method": {"name": "r²SCAN, by Fröhlich's model and Feynman's solution of it, from the band masses, the Born charges and the vibrations at Γ", "program": "dft", "known_error": "In our tests on six simple semiconductors and halides, the electrons' coupling lay within 20% of the value that follows from measurements in five (listed by Devreese, arXiv:cond-mat/0004497) and was half of it in CuCl (whose measured phonon we took from memory), and holes, edges of d or f bands and compounds of Pb, Bi or Po weren't tested."}, "notes": ["Masses are in electron masses, at the polar phonons' energy from each band edge, and α is the Fröhlich coupling. The model leaves out short-range forces, which can trap a carrier whatever its α.", "Here k is in the reciprocal vectors of the cell that is given."], "caution": "Some of these results are doubtful; see the notes after them.", "structure": {"cell": {"a": 6.714, "b": 8.667, "c": 12.257, "alpha": 106.43, "beta": 90, "gamma": 104.97}, "sites": [["Ge", "1a", 0, 0, 0], ["Ge", "1a", 0.0032, 0.497, 0.2536], ["Ge", "1a", 0.1283, 0.8701, 0.1274], ["Ge", "1a", 0.1905, 0.0639, 0.3193], ["Ge", "1a", 0.3793, 0.6246, 0.8759], ["Ge", "1a", 0.8143, 0.4341, 0.9385], ["Si", "1a", 0.0653, 0.1853, 0.6891], ["Si", "1a", 0.0655, 0.6875, 0.4431], ["Si", "1a", 0.13, 0.3708, 0.8758], ["Si", "1a", 0.1901, 0.5599, 0.5647], ["Si", "1a", 0.2516, 0.7503, 0.7496], ["Si", "1a", 0.2558, 0.2512, 0.0017], ["Si", "1a", 0.3173, 0.9346, 0.4436], ["Si", "1a", 0.3197, 0.4359, 0.189], ["Si", "1a", 0.3789, 0.1247, 0.6286], ["Si", "1a", 0.4431, 0.3147, 0.3156], ["Si", "1a", 0.4449, 0.8107, 0.0662], ["Si", "1a", 0.5025, 0.9987, 0.7522], ["Si", "1a", 0.5033, 0.4998, 0.5024], ["Si", "1a", 0.5612, 0.1819, 0.9396], ["Si", "1a", 0.566, 0.6866, 0.1912], ["Si", "1a", 0.6273, 0.3732, 0.626], ["Si", "1a", 0.6268, 0.8721, 0.3786], ["Si", "1a", 0.6854, 0.0616, 0.0664], ["Si", "1a", 0.6932, 0.5614, 0.8108], ["Si", "1a", 0.7492, 0.2452, 0.2538], ["Si", "1a", 0.7527, 0.7488, 0.5031], ["Si", "1a", 0.8139, 0.937, 0.6888], ["Si", "1a", 0.8719, 0.123, 0.3798], ["Si", "1a", 0.8734, 0.6217, 0.1282], ["Si", "1a", 0.9395, 0.8102, 0.8105], ["Si", "1a", 0.9394, 0.3113, 0.5655]], "relaxed_in": "r²SCAN", "starting_structure": "a calculated one from the Open Quantum Materials Database"}, "values": {"electron_frohlich_coupling": null, "electron_polaron_binding_meV": null, "electron_polaron_mass_m_e": null, "hole_frohlich_coupling": 0.001, "hole_polaron_binding_meV": 0.019, "hole_polaron_mass_m_e": 0.29, "mean_longitudinal_polar_phonon_meV": 19}, "ground_state": {"method": "r²SCAN", "program": "dft", "energy_above_hull_meV_per_atom": 5, "magnetic_order": "none"}, "notes_on_the_results": {"notes": ["ε∞ is 12.21 and ε₀ is 12.2, and 1/ε∞ − 1/ε₀, as a mean over directions, is 0.0000628. The longitudinal polar modes that screen most lie between 13 and 43 meV. One mean stands for them only roughly.", "Electrons, at a point near k = (0.41, −0.58, 0.35): the conductivity mass is 0.22, and α uses ⟨√m⟩² = 0.30. Summed over the polar modes, α is 0.00, and with a mean phonon of 19 meV the length √(ħ/2mω) is 25.9 Å. The polaron is bound by 0.018 meV, and its mass is 0.22. With the band's anisotropy, the coupling adds to the polaron's mass, to first order, as α = 0.00 would in a round band. By direction and band, the masses run from about 0.19 to 0.96 or more, so one mass stands for them only roughly. The conductivity mass and the polaron's mass are unsure, since they depend on how the band is interpolated and averaged between the calculated directions. None of these numbers for the electrons counts as a value, since their band is so far from a parabola that the conductivity mass may be far too light, and since in r²SCAN another valley at a point near k = (0.17, 0, 0.17), or a flat stretch of the band, lies within 0.05 eV of their edge, and the model leaves that out.", "Holes, at Γ: the conductivity mass is 0.29, and α uses ⟨√m⟩² = 0.34, over 3 bands. Summed over the polar modes, α is 0.00, and with a mean phonon of 19 meV the length √(ħ/2mω) is 24.3 Å. The polaron is bound by 0.019 meV, and its mass is 0.29. By direction and band, the masses run from about 0.088 to 2.3 or more, so one mass stands for them only roughly.", "Each band within 0.12 eV of an edge is calculated out to 0.4 Å⁻¹ from it, and interpolated smoothly between the calculated directions. The conductivity mass is from the carriers' mean squared speed in those bands, by Boltzmann's weights. Their kT is set to two fifths of the phonons' energy, so that a parabolic band's current would be carried at that energy.", "For the coupling and the range of masses, a band is taken as a parabola in each direction, which understates α and the polaron's mass where it flattens further out. Where it doesn't reach the phonons' energy, the parabola is fitted where it comes nearest to that, and is rough. In the coupling, a split-off band counts by its Boltzmann factor at 300 K, or is left out if it's over 0.04 eV away and flat in some direction. A polaron's mass is the conductivity mass times the factor that Feynman's whole solution gives for the ellipsoid that best fits its band.", "With so narrow a calculated gap, ε∞ and a light band's mass can be far off, and the polarons' values with them.", "The remaining notes are on the crystal's structure and ground state.", "At its size, the gap in r²SCAN is typically 20 to 40% too narrow, by our tests, and can be under half the real one."]}, "run_times": {"this_property": ["r²SCAN DFPT Γ-point phonons, permittivity and Born charges with their ground state (32 atoms, 40 k-points, 140-point k-mesh for the density and further k-points of its own for the field's response): 8.8 min on 16 vCPUs (AMD EPYC).", "r²SCAN single point with band energies, 4 runs (32 atoms, 40 k-points): from 18 s (bands at 1 k-point) to 77 s (bands at 393 k-points) on 16 vCPUs, summing to 3.5 min.", "r²SCAN single point with band energies (32 atoms, 40 k-points, bands at 190 k-points): 2.9 min on 16 vCPUs (Intel Xeon).", "Together these used 4.0 vCPU-hours."]}}